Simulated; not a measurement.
{"formula": "Ba2CoB6O12", "space_group": "R-3", "property": "Bader charges", "method": {"name": "r²SCAN+U (U = 2.3 eV on Co), with Bader's analysis of the density", "program": "our DFT code", "known_error": "In our tests on over 100 crystals, our DFT code's and VASP's mean charges of an element differed by 0.01 e in the median, and by about 0.3 e at most, in perchlorates, where our DFT code's match a calculation with all the electrons."}, "notes": ["Sites are numbered by element in the order of the structure's list, and are given only where an element's atoms differ by 0.05 e or more.", "A Bader charge is not an oxidation state: in a salt it's usually smaller, and in an alloy it also counts how the atoms share the space.", "Our own script averages the atoms' charges, and gives any maximum of the density on a bond between two like atoms of a non-metal or metalloid to those atoms.", "The remaining notes are on the crystal's structure and ground state.", "In our tests on oxides, the gap in r²SCAN with a U missed measured ones by 0.5 eV on average, and was about as often too wide as too narrow.", "r²SCAN+U can choose the wrong magnetic order, or give one to a crystal that really has none."], "caution": "The crystal's structure or ground state is in some doubt; see the notes after the results.", "structure": {"cell": {"a": 7.083, "c": 16.633}, "sites": [["Ba", "6c", 0, 0, 0.2105], ["Co", "3a", 0, 0, 0], ["B", "18f", 0.0551, 0.2238, 0.5888], ["O", "18f", 0.0031, 0.7644, 0.0802], ["O", "18f", 0.0522, 0.2149, 0.4107]], "relaxed_in": "r²SCAN+U (U = 2.3 eV on Co)", "starting_structure": "a measured one from the Crystallography Open Database"}, "values": {"mean_charges_e": {"Ba": 1.68, "Co": 1.48, "B": 2.41, "O": -1.61}, "charges_of_unlike_sites_e": {"O1": -1.57, "O2": -1.65}, "mean_basin_volumes_Å3": {"Ba": 23.5, "Co": 9.6, "B": 1.5, "O": 14.6}}, "ground_state": {"method": "r²SCAN+U", "program": "our DFT code", "energy_above_hull_meV_per_atom": 2, "magnetic_order": "ferromagnetic", "kind_of_order_is_decided_in_this_method": false}, "notes_on_the_results": {"notes": ["The remaining notes are on the crystal's structure and ground state.", "The magnetic order is undecided, since the lowest states are too close to rank with confidence.", "The gap depends on the order: in r²SCAN+U and on the same k-points, another state, with opposed spins and no net moment, has a gap that is 0.07 eV wider."]}, "run_times": {"this_property": ["Our DFT code, r²SCAN+U single point with Bader charges (21 atoms, 180 k-points, spin-polarised): 39 s on 16 vCPUs (AMD EPYC)."]}}